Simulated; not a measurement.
{"title": "Cl• breaking the Ge–Ge back bond of (*Ge)₂GeF₂, on Ge(100)-(2×1), with one F on each dimer atom (after 1 F₂)", "sort": "a radical's attack on a back bond", "process": "chemical etching, by neutral molecules or atoms in a vacuum, with no ions, light or solvent", "equation": "(*Ge)₂GeF₂ + Cl(g) → (*Ge)GeClF₂ + *Ge•", "notation": "A star marks an atom that is bound to the rest of the solid, a dot a dangling bond, and (g) one molecule or atom in the gas.", "surface": "Ge(100)-(2×1), with one F on each dimer atom. It was made from the H-ended face, with F in place of each H. The surface had already been through (*Ge)₂(*GeF)GeF + F₂(g) → (*Ge)₂GeF₂ + *GeF₂. Each earlier step gave the lowest such product that a search found, whatever its barrier.", "molecules": ["Cl, chlorine atom"], "series": [{"series": "A radical breaks one of a surface atom's bonds (the surface: Ge(100)-(2×1), with one F on each dimer atom; the site: 1; the bond: to *Ge (a back bond); the atom's end groups: F₂; the atom's bonds to the solid: 2; the atom that the radical attacks: the reacting one; the earlier steps: 1 × F₂)", "what_changes": "the etchant", "here": "Cl"}, {"series": "A radical breaks one of a surface atom's bonds (the etchant: Cl; the atom's end groups: F₂; the atom's bonds to the solid: 2; the atom that the radical attacks: the reacting one; the earlier steps: 1 × F₂; the kind of bond: one to the solid)", "what_changes": "the surface and its site", "here": "Ge(100)-(2×1), with one F on each dimer atom; site 1; (*Ge)₂GeF₂; bond to *Ge (a back bond)"}, {"series": "A radical breaks one of a surface atom's bonds (the etchant: Cl; the surface: Ge(100)-(2×1), with one F on each dimer atom; the site: 1; the atom's end groups at first: F; the atom that the radical attacks: the reacting one; the kind of bond: one to the solid; the earlier steps' gas: F₂)", "what_changes": "the number of earlier steps on that atom", "here": "1, (*Ge)₂GeF₂, bond to *Ge (a back bond)"}], "method": {"slab": "The slab was cut from the bulk crystal, with 7 atomic layers and an H-capped back. The lowest 2 layers and their H are held. For this record DFT relaxed all but the 32 held atoms of the slab's 82 (Ge₅₆H₁₆F₁₀), in a periodic cell of 11.31 by 11.31 Å at 90° (1.28 nm²) that is 27.5 Å high.", "dft": "Plane-wave PAW DFT, with a cutoff of 570 eV (around which the plane waves fade out), a 2×2 mesh of k-points shifted from Γ by 0.5 and 0.5 of a step, Gaussian smearing of 0.01 eV and a dipole correction. Each gas is one molecule in a box, at the same cutoff. Structures were converged on r²SCAN+rVV10's own forces, to 0.03 eV/Å unless a doubt says otherwise, by our optimiser, in which a learned potential only chooses the next point. Each energy is then a single point with a search for lower electronic states, magnetic ones included. The values in HSE06-D3(BJ), rev-vdW-DF2 and RPBE are such single points on r²SCAN+rVV10's structures, and not those methods' own minima or saddles. RPBE has no dispersion term, so can put a state that dispersion binds, as it does a large adsorbed molecule, far too high.", "search": "Paths were searched with the potential PET-MAD (PET-MAD-S 1.6, learned from r²SCAN without spin), with D3(BJ) added. From 2 choices of reacting atoms it relaxed 112 poses with the bonds half made, tried to climb from 9 of them to saddles, and drove the bonds from 10 other starts, and found 16 paths, repeats included. The lowest paths, if any, were then tried in DFT. A lower path, or another reaction altogether, may exist. Any barrier between the gas and the path's start wasn't searched for in DFT. Beside those counts, a second search from 24 new starts, with another learned potential, offered DFT no further path. Paths that begin after some other reaction were refused. The lowest product was also sought by a second search, from new starts. Products with no other broken bond were also sought from every side of the bond. DFT's best path from those searches began with the radical already bound, with its top at -1.65 eV from the reactants apart in r²SCAN+rVV10. In a further try DFT led the etchant to the bond along 5 open lines, which PET-MAD had helped to choose. On a line, one of the etchant's atoms was held near points 0.2 Å apart while the rest relaxed roughly, and was then let go. Saddles were sought freely from the humps of any line that ended as asked. Of 5 starts, 5 gave the step's new bonds with no other change, and none took the etchant to another atom or bond. The path that is given came from that try.", "zero_point_terms": "They are harmonic, from the vibrations of 9 atoms at and around the reacting bonds, with all the others held.", "warnings": "The optimiser's points go through the program's interface for dynamics, which can warn of a trajectory's energy whenever the search jumps to an unrelated structure. A real change of electronic state at a given structure shows against its single point, and is then listed as a doubt."}, "known_errors": ["For five abstractions of H from silanes and germane by H or Br atoms in the gas, whose measured activation energies are 0.03 to 0.22 eV, r²SCAN+rVV10 and HSE06-D3(BJ) gave no barrier, and CCSD(T) on r²SCAN+rVV10's paths was 67% too low, so all missed our mark. The highest step of one atom's removal didn't predict the measured activation energies of eight whole etches of Si and SiO₂, and missed our mark. Three of those, all by halogens or their atoms, had a stage for which no path to a stable product was found, and the other five were off by 0.8 eV on average (about 80%).", "In a random 44 steps with a whole barrier, a harder search from another seed moved that by a mean 0.04 eV (3%), and lowered no highest saddle by over 0.05 eV, but in two it found only a barrier 0.3 or 0.5 eV (5 or 48%) higher. Of eight with a partial or stray path, it lowered one by 1.05 eV (75% of those barriers' mean). Of 11 with no barrier, it gave a saddle in one. ", "Energies are electronic ones, extrapolated to no smearing, with no zero-point, thermal or entropy terms and no spin–orbit coupling. They hold for this slab and coverage, and the slab's size wasn't varied for this case.", "A surface that earlier steps prepared may not be in its lowest form. "], "doubts": ["Semilocal DFT spreads an unpaired electron too widely, which usually lowers a radical's barriers, and can remove them.", "Spin–orbit coupling is left out. It lowers a free halogen atom more than a bound one, so energies from the gas are too low, slightly for Cl and most for I.", "Some of these results are doubtful; see the notes after them."], "reacting_bonds": {"mechanism_searched": "The radical binds to the reacting Ge atom, and the bond parts. An attack on the bond's other atom is another step.", "site_and_mechanism": "directly", "bonds_to_form": ["Ge49–Cl83"], "bonds_to_break": ["Ge49–Ge42"]}, "outcome": "No barrier was found along this path. DFT followed it to the reacted state. It starts 0.09 eV below the reactants apart, with the gas's nearest atom 3.4 Å from one of the surface's. The etchant was led in along one line, and was let go 2.7 Å from the atom at which it was aimed. From any point to a later one the energy rose by no more than 0.01 eV. A free etchant may well be drawn to another atom first.", "values": [{"quantity": "barrier from the path's start to its end", "definition": "No saddle was found, in r²SCAN+rVV10. The other methods didn't test that.", "eV": {"r²SCAN+rVV10": 0.0}}, {"quantity": "reaction energy", "definition": "The energy of the path's end less that of the reactants apart. It's negative where the step releases energy. The product is the minimum in which this path ends, and may not be the lowest.", "eV": {"r²SCAN+rVV10": -1.78, "HSE06-D3(BJ)": -1.63, "rev-vdW-DF2": -1.95, "RPBE": -1.53}, "agreement": "The slab's 3 methods with dispersion agree on the sign, and span 0.32 eV, or 18% of r²SCAN+rVV10's value. RPBE, without dispersion, has the same sign as r²SCAN+rVV10.", "zero_point_term_to_add_eV": {"r²SCAN+rVV10": 0.02}}, {"quantity": "reaction energy to the lowest product found", "definition": "The same equation's energy, to the lowest product of a separate search over sites and conformers, which a learned potential proposed and DFT relaxed. No path to that product was calculated. This case's series take this value. Its route or site: directly. In it Ge42 is bonded to Ge37, Ge50 and Ge34; Ge49 is bonded to F81, F73, Cl83 and Ge41; Cl83 is bonded to Ge49.", "eV": {"r²SCAN+rVV10": -1.86, "HSE06-D3(BJ)": -1.61, "rev-vdW-DF2": -2.04, "RPBE": -1.65}, "agreement": "The slab's 3 methods with dispersion agree on the sign, and span 0.43 eV, or 23% of r²SCAN+rVV10's value. RPBE, without dispersion, has the same sign as r²SCAN+rVV10."}], "notes": ["In HSE06-D3(BJ) the atoms' moments differ much from r²SCAN+rVV10's in the path's end."], "states": {"about": "All of these are r²SCAN+rVV10's, unless a key names another method. An atom's number is its place in the cell, and a bonded neighbour is any atom within about 1.3 times the sum of the covalent radii, which at a saddle can be a mere contact. Energies count from the surface before the step, with any arriving gas far away. Bader's charges are left out where their basins were doubtful, and on a slab with covalent bonds between like atoms, where their signs can mislead. Löwdin's are on another scale, and are too positive by the electrons that their orbitals miss, as their mean shows. Atoms' moments are Hirshfeld's. A slab's gap and edges are those of the whole thin slab at its k-points, surface states and underside included, so they aren't the material's own. Those points omit Γ, so they can overstate even the slab's gap, and serve only to compare states. The dipole is the whole cell's, and is positive where its positive end is on top.", "in_order": [{"state": "the surface before the step", "is": "a minimum", "lengths_Å": {"Ge49–Ge42": 2.42}, "bonded_neighbours_Å": {"Ge42": "Ge49 2.42, Ge34 2.45, Ge50 2.45, Ge37 2.45", "Ge49": "F73 1.72, F81 1.77, Ge42 2.42, Ge41 2.42"}, "loewdin_charges_e": {"Ge42": -0.07, "Ge49": 1.08, "mean of all atoms": 0.03}, "gap_eV": {"r²SCAN+rVV10": 1.37, "HSE06-D3(BJ)": 1.8}, "band_edges_from_the_vacuum_eV": {"r²SCAN+rVV10": {"highest_filled": -7.29, "lowest_empty": -5.91}, "HSE06-D3(BJ)": {"highest_filled": -7.61, "lowest_empty": -5.81}}, "dipole_e_Å": -1.77}, {"state": "the arriving gas", "is": "an atom of Cl", "bonded_neighbours_Å": {"Cl83": "none"}, "loewdin_charges_e": {"Cl83": 0.01, "mean of all atoms": 0.01}, "moments_muB": {"molecule": 1.0, "Cl83": 1.0}}, {"state": "the path's start", "is": "no minimum, but the outer end of the line along which the etchant was led", "energy_eV": -0.09, "lengths_Å": {"Ge49–Cl83": 4.84, "Ge49–Ge42": 2.42}}, {"state": "the path's end", "is": "a minimum", "energy_eV": -1.78, "lengths_Å": {"Ge49–Cl83": 2.12, "Ge49–Ge42": 3.21}, "bonded_neighbours_Å": {"Ge42": "Ge37 2.44, Ge50 2.46, Ge34 2.46", "Ge49": "F81 1.71, F73 1.76, Cl83 2.12, Ge41 2.46", "Cl83": "Ge49 2.12"}, "loewdin_charges_e": {"Ge42": -0.02, "Ge49": 1.22, "Cl83": -0.15, "mean of all atoms": 0.03}, "gap_eV": {"r²SCAN+rVV10": 0.0, "HSE06-D3(BJ)": 0.55}, "dipole_e_Å": -1.72}]}, "structures": {"about": "Positions in Å of the reacting groups and the atoms that hold them, with the vacuum along +z. The minima and saddles are r²SCAN+rVV10's. The slab is periodic in its plane, so two bonded atoms may be printed a cell apart.", "the path's start": "Ge34 5.66 8.53 12.64; Ge37 8.46 5.63 12.52; Ge41 4.21 4.17 13.96; Ge42 7.14 7.11 13.96; Ge49 5.74 5.57 15.20; Ge50 9.02 7.98 15.27; F73 4.98 6.33 16.54; F81 6.88 4.43 15.92; Cl83 3.42 5.43 19.44", "the path's end": "Ge34 5.69 8.46 12.69; Ge37 8.46 5.66 12.51; Ge41 4.23 4.18 14.05; Ge42 7.03 6.90 14.04; Ge49 4.76 5.66 15.95; Ge50 8.91 7.90 15.26; F73 4.64 7.37 15.52; F81 6.17 5.57 16.91; Cl83 3.07 5.50 17.23"}, "notes_on_the_results": {"doubts": ["In the lowest product the total moment doesn't fit the number of electrons, since levels are partly filled over the k-points. That is no true spin state of one reacting site.", "In the path's end the total moment doesn't fit the number of electrons, since levels are partly filled over the k-points. That is no true spin state of one reacting site."]}, "run_times": ["r²SCAN+rVV10 relaxation, with the learned potential PET-MAD choosing the steps, 12 runs (80 to 83 atoms): 45 to 8,026 s each on 16 vCPUs (AMD EPYC, Intel Xeon).", "r²SCAN+rVV10 single point, with a search for lower electronic states, 17 runs (80 to 83 atoms): 99 to 2,170 s each on 16 vCPUs (AMD EPYC, AMD EPYC 9755, Intel Xeon, Intel Xeon 6975P-C).", "search for the lowest product with the learned potential PET-MAD and D3(BJ), 2 runs (82 to 83 atoms): 261 to 302 s each on 16 vCPUs (AMD EPYC).", "r²SCAN+rVV10 relaxation of a molecule in the DFT code, with the learned potential PET-MAD choosing the steps, 2 runs (1 to 2 atoms): 16 to 77 s each on 8 vCPUs (AMD EPYC).", "r²SCAN+rVV10 single point of a molecule in the DFT code, with a search for lower electronic states, 2 runs (1 to 2 atoms): 18 to 131 s each on 8 vCPUs (AMD EPYC).", "relaxations with the learned potential PET-MAD and D3(BJ) (82 atoms): 138 s on 8 vCPUs (AMD EPYC).", "search for the step's paths with the learned potential PET-MAD and D3(BJ) (83 atoms): 2,063 s on 16 vCPUs (AMD EPYC).", "starts for a second search with the learned potential PET-MAD and D3(BJ) (83 atoms): 121 s on 8 vCPUs (AMD EPYC).", "searches for saddles and their ends with a learned potential, and not DFT (83 atoms): 84 s on one shared H100.", "r²SCAN+rVV10 search for saddles and their ends in the DFT code, with the learned potential PET-MAD choosing the steps (83 atoms): 8,102 s on 16 vCPUs (AMD EPYC).", "first guesses at the step's saddles with the learned potential PET-MAD and D3(BJ) (83 atoms): 184 s on 16 vCPUs (AMD EPYC).", "relaxations with a learned potential, and not DFT (83 atoms): 11 s on one shared H100.", "checks of the proposed structures with the learned potential PET-MAD and D3(BJ) (83 atoms): 27 s on 8 vCPUs (AMD EPYC).", "rev-vdW-DF2 single point, with a search for lower electronic states, 3 runs (82 to 83 atoms): 135 to 180 s each on 16 vCPUs (AMD EPYC, Intel Xeon).", "RPBE single point, with a search for lower electronic states, 3 runs (82 to 83 atoms): 94 to 150 s each on 16 vCPUs (AMD EPYC, Intel Xeon).", "HSE06-D3(BJ) single point, with a search for lower electronic states, 3 runs (82 to 83 atoms): 24 to 54 s each on one H100.", "rev-vdW-DF2 single point of a molecule in the DFT code, with a search for lower electronic states (1 atoms): 84 s on 8 vCPUs (AMD EPYC).", "RPBE single point of a molecule in the DFT code, with a search for lower electronic states (1 atoms): 26 s on 8 vCPUs (AMD EPYC).", "HSE06-D3(BJ) single point of a molecule in the DFT code, with a search for lower electronic states (1 atoms): 34 s on 8 vCPUs (AMD EPYC).", "rev-vdW-DF2 single points on 3 structures in the DFT code, with a search for lower electronic states (83 atoms): 511 s on 16 vCPUs (AMD EPYC).", "RPBE single points on 3 structures in the DFT code, with a search for lower electronic states (83 atoms): 685 s on 16 vCPUs (Intel Xeon).", "HSE06-D3(BJ) single points on 3 structures in the DFT code, with a search for lower electronic states (83 atoms): 92 s on one H100.", "r²SCAN+rVV10 force constants by finite differences in the DFT code, 6 runs (82 to 83 atoms): 791 to 3,860 s each on 16 vCPUs (AMD EPYC, AMD EPYC 9755, Intel Xeon).", "r²SCAN+rVV10 force constants by finite differences in the DFT code (1 atoms): 99 s on 8 vCPUs (AMD EPYC).", "search for open lines to the bond with the learned potential PET-MAD and D3(BJ) (83 atoms): 523 s on 16 vCPUs (Intel Xeon).", "r²SCAN+rVV10 search for a direct attack in the DFT code, with the learned potential PET-MAD choosing the steps, 5 runs (83 atoms): 3,233 to 12,832 s each on 16 vCPUs (AMD EPYC, Intel Xeon).", "search for an intact product with the learned potential PET-MAD and D3(BJ) (83 atoms): 425 s on 16 vCPUs (AMD EPYC)."]}